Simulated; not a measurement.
{"formula": "Rh5IrAl6", "space_group": "Cmmm", "property": "Mössbauer parameters", "of": {"nucleus": "193Ir"}, "method": {"name": "r²SCAN", "program": "dft", "known_error": "These runs use's own PAW data, which differ from the ground state's."}, "notes": ["Spin–orbit coupling is left out, which can move the gradients at and beside Ir. In our tests it moved some heavy elements' by next to nothing, and Bi's in Bi₂Se₃ by over half."], "caution": "Some of these results are doubtful; see the notes after them.", "structure": {"cell": {"a": 4.218, "b": 12.652, "c": 5.955}, "sites": [["Rh", "2a", 0, 0, 0], ["Rh", "4i", 0, 0.3332, 0], ["Rh", "4j", 0, 0.3332, 0.5], ["Ir", "2d", 0, 0, 0.5], ["Al", "4l", 0, 0.5, 0.2491], ["Al", "8n", 0, 0.167, 0.2494]], "relaxed_in": "r²SCAN", "starting_structure": "a calculated one from the Alexandria database"}, "values": {"sites": {"Ir": {"isomer_shift_mm_per_s": -0.42, "quadrupole_splitting_mm_per_s": -0.19}}}, "ground_state": {"method": "r²SCAN", "program": "dft", "energy_above_hull_meV_per_atom": 2, "magnetic_order": "none"}, "notes_on_the_results": {"notes": ["The parameters are for atoms at rest. Velocities are for the γ ray of 73 keV. The splitting has the sign of eQVzz, for the ground level's tabulated quadrupole moment Q of +751 mb (Stone, IAEA, INDC(NDS)-0833, 2021).", "At Ir, a coarser mesh of k-points changes the quadrupole splitting by 0.07 mm/s.", "So its gradient, in 10²¹ V/m², isn't given as a value: Vzz = −1.09 along a and η = 0.81.", "By Löwdin's projections in the DFT code, Ir's d orbitals hold 8.22 electrons, and dxy + dx²−y² − (dxz + dyz)/2 − dz² is −0.02, with z along the axis of Vzz. These counts move charge from anions to cations, so they compare only between sites with like neighbours, and to about 0.03 electron. A positive imbalance makes Vzz more positive, but uneven p orbitals, which aren't counted, often outweigh it.", "The isomer shift is against Ir metal, from the density at the nucleus by a straight line that is fitted to the measured shifts of 7 sites. So few sites make the known error itself unsure, and five of them are complex ions, which we calculated in salts of our own choice."]}, "run_times": {"this_property": ["r²SCAN single point with electric field gradients (12 atoms, 1,200 k-points): 77 s on 4 vCPUs (Intel Xeon).", "r²SCAN single point with electric field gradients on a coarser k-mesh as a check (12 atoms, 540 k-points): 18 s on 4 vCPUs (Intel Xeon).", "r²SCAN single point (12 atoms, 540 k-points): 33 s on 4 vCPUs (AMD EPYC).", "Together these used 8.5 vCPU-minutes."]}}